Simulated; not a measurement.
{"formula": "NaBiCr2O8", "space_group": "I-4m2", "property": "effective masses", "method": {"name": "r²SCAN without spin–orbit coupling or phonons, as the bare bands' conductivity masses, averaged over each edge's carriers at 300 K", "program": "The DFT code and BoltzTraP2 26.3.1"}, "notes": ["A carrier's mass is the harmonic mean over directions.", "The distance to the next band is the least at one k-point, among the states within 0.1 eV of the edge.", "Spin–orbit coupling on its heavy atoms can change the masses markedly.", "Coordinates of k are in the reciprocal axes of the conventional cell.", "The remaining notes are on the crystal's structure and ground state.", "With spin–orbit coupling a gap in r²SCAN is usually too narrow, so it needn't be nearer the real one than the gap without."], "caution": "Some of these results are doubtful; see the notes after them.", "values": {"electron_mass_mₑ": 1.5, "electron_masses_by_direction_mₑ": {"in the ab plane": 3.7, "along c": 0.67}, "electron_density_of_states_mass_mₑ": 3.1, "effective_density_of_conduction_states_at_300_K_per_cm3": 1.4e+20, "conduction_bottom_at": "near k = (0, 0, 0.54)", "distance_to_the_next_conduction_band_eV": 0.41, "hole_mass_mₑ": 5.4, "hole_masses_by_direction_mₑ": {"in the ab plane": 4.5, "along c": 9.7}, "hole_density_of_states_mass_mₑ": 6.8, "effective_density_of_valence_states_at_300_K_per_cm3": 4.4e+20, "valence_top_at": "Γ", "distance_to_the_next_valence_band_eV": 0.05}, "structure": {"cell": {"a": 7.255, "c": 6.282}, "sites": [["Na", "2a", 0, 0, 0], ["Bi", "2c", 0, 0.5, 0.25], ["Cr", "2b", 0, 0, 0.5], ["Cr", "2d", 0, 0.5, 0.75], ["O", "8i", 0.1821, 0, 0.6547], ["O", "8i", 0.3226, 0, 0.0868]], "relaxed_in": "r²SCAN", "starting_structure": "a calculated one, made by putting other elements into a structure from the Materials Project or the Crystallography Open Database and relaxing it with the learned potential PET-OMat"}, "ground_state": {"method": "r²SCAN", "program": "dft", "energy_above_hull_meV_per_atom": 0, "magnetic_order": "none"}, "notes_on_the_results": {"notes": ["HSE06 puts the valence top at zone-boundary point k = (0.5, 0.5, 0.5), so the holes' masses may differ from these.", "The remaining notes are on the crystal's structure and ground state.", "Without spin–orbit coupling, a wide gap in r²SCAN of an oxide of Bi is typically within about 10% of the measured edge of absorption."], "on_the_method": {"known_error": "We have no test on bands as narrow as its holes', whose masses depend strongly on the functional, and whose real carriers often hop as small polarons."}}, "run_times": {"this_property": ["r²SCAN single point with band energies, 2 runs (12 atoms, 4×4×4 k-mesh): 8 s (bands at 1 k-point) and 19 s (bands at 40 k-points) on 4 vCPUs (Intel Xeon).", "r²SCAN single point with band energies, 4 runs (12 atoms, 4×4×4 k-mesh): from 8 s (bands at 209 k-points) to 21 s (bands at 204 k-points) on 16 vCPUs, summing to 56 s.", "BoltzTraP2, band interpolation and Boltzmann transport (12 atoms, 6 bands, 413 irreducible k-points): 7 s on 4 vCPUs (AMD EPYC).", "Together these used 17 vCPU-minutes."]}}